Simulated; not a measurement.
{"formula": "MgZn3", "space_group": "P6_3/mmc", "property": "relaxed structure and formation energy", "method": {"name": "r²SCAN", "program": "dft", "known_error": "On alloys and other crystals with few anions or none in our tests, it missed measured formation enthalpies by 0.05 eV per atom and volumes by 1.5% on average. Its competing phases and elements may have used any of our builds. Put on one zero, their energies agreed within 0.13 meV per atom in nine of ten, but about one magnetic run in fifty ended in another state."}, "notes": ["A learned potential took the relaxation's first steps, and DFT finished it. No distortion of lower symmetry was looked for, except any that an order of spins or orbitals brings, so the crystal may be unstable against one.", "The hull is built from a list of measured and predicted phases of these elements, in the same method. Most of those were relaxed by a learned potential and then loosely by DFT, which in a few left the potential's cell as it was.", "The states at the Fermi level are averaged over about 0.1 eV.", "The formation energy is relative to hcp Mg and hcp Zn.", "The relaxed crystal is itself among the listed phases, one from the Materials Project."], "caution": "Some of these results are doubtful; see the notes after them.", "structure": {"cell": {"a": 5.738, "c": 4.37}, "sites": [["Mg", "2c", "1/3", "2/3", 0.25], ["Zn", "6h", 0.8402, 0.6804, 0.25]], "relaxed_in": "r²SCAN", "before_relaxation": {"source": "a calculated one from the Materials Project", "space_group": "P6_3/mmc", "cell": {"a": 5.732, "c": 4.366}, "sites": [["Mg", "2c", "1/3", "2/3", 0.25], ["Zn", "6h", 0.8399, 0.6798, 0.25]]}}, "values": {"formation_energy_eV_per_atom": -0.058, "energy_above_hull_meV_per_atom": 69, "cohesive_energy_eV_per_atom": 1.59, "band_gap_eV": 0.0, "states_at_fermi_level_per_eV_per_atom": 0.23, "unenhanced_sommerfeld_coefficient_mJ_per_K2_per_mol_of_atoms": 0.55, "density_g_per_cm3": 5.87, "volume_Å3_per_atom": 15.58, "magnetic_order": "none", "dimensions_of_bonding": 3, "is_polar": false, "nearest_neighbours_Å": {"Zn–Zn": 2.7, "Mg–Zn": 2.78}, "neighbours": {"Mg": "12 Zn (6 at 2.78 and 6 at 2.87 Å) [anticuboctahedron]", "Zn": "8 Zn (4 at 2.70, 2 at 2.75 and 2 at 2.99 Å) and 4 Mg (2 at 2.78 and 2 at 2.87 Å) [anticuboctahedron]"}, "shortest_distances_of_other_pairs_Å": {"Mg–Mg": 3.97}, "lowest_mixture_of_other_formulas": [{"formula": "MgZn2", "space_group": "P6_3/mmc", "share_of_atoms": 0.536, "formation_energy_eV_per_atom": -0.165, "structure_is_from": "the Materials Project"}, {"formula": "Mg2Zn11", "space_group": "Pm-3", "share_of_atoms": 0.464, "formation_energy_eV_per_atom": -0.084, "structure_is_from": "the Materials Project"}], "energy_above_that_mixture_meV_per_atom": 69}, "notes_on_the_results": {"notes": ["Another structure of this formula, one from Alexandria in space group R-3m, lies 45 meV per atom below the crystal. That structure has a formation energy of −0.104 eV per atom and 15.9 Å³ per atom, and is listed with 12 atoms in its primitive cell. On its own mesh of k-points, that structure's gap is zero in r²SCAN.", "No lower state came from starting with parallel spins."]}, "run_times": {"relaxation_and_ground_state": ["The learned potential PET-MAD, first guess at the structure, which DFT may not use (8 atoms): 13 s on 4 vCPUs (AMD EPYC).", "r²SCAN single point, 5 runs (8 atoms): from 5 s (288 k-points, light settings) to 7 s (288 k-points, spin-polarised, light settings) on 4 vCPUs (AMD EPYC), summing to 32 s.", "r²SCAN relaxation (8 atoms, 441 k-points, 10 steps): 15 s on 4 vCPUs (AMD EPYC).", "r²SCAN relaxation (8 atoms, 891 k-points, 7 steps): 5 s on 16 vCPUs (AMD EPYC).", "r²SCAN single point with band energies (8 atoms, 441 k-points, bands at 166 k-points): 7 s on 4 vCPUs (AMD EPYC).", "Together these used 5.8 vCPU-minutes."]}}